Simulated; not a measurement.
{"formula": "MnFe2Zn", "space_group": "P4/mmm", "property": "electric field gradients and quadrupole couplings", "method": {"name": "r²SCAN", "program": "dft", "known_error": "In our tests on 74 crystals, none a known magnet or with a U, 83 quadrupole couplings lay typically 10% from the measured ones, but small ones can be far off, and in four salts with nearly degenerate d orbitals Fe's Mössbauer splittings were mostly 1.6 to 3 times too large."}, "notes": ["The gradients are for atoms at rest. Vzz is the tensor's principal value of largest size. A coupling is the size of eQVzz/h, for the isotope's tabulated quadrupole moment Q (Stone, IAEA, INDC(NDS)-0833, 2021).", "The gradients are those of the magnetic state, whose order, uneven filling of the orbitals or slight distortion can give a site a gradient or an asymmetry that the structure's symmetry forbids. Where it makes a site's atoms differ, the largest is given. An NQR line leaves out the hyperfine field of that order, which would split it.", "The remaining notes are on the crystal's structure and ground state.", "r²SCAN puts the magnetic metals Cr, Fe and Co too low in energy beside many of their compounds, so one that has been made can seem unstable, most of all where that element is among its competing phases.", "r²SCAN can give a metal moments that are too large, or that the real one lacks, and can choose the wrong order."], "caution": "Some of these results are doubtful; see the notes after them.", "structure": {"cell": {"a": 2.547, "c": 7.971}, "sites": [["Mn", "1a", 0, 0, 0], ["Fe", "2h", 0.5, 0.5, 0.2545], ["Zn", "1b", 0, 0, 0.5]], "relaxed_in": "r²SCAN", "starting_structure": "a calculated one from the Alexandria database"}, "values": {"sites": {"Mn": {"Vzz_1e21_V_per_m2": -3.88, "asymmetry": 0.0, "Vzz_axis": "along c", "isotope": "55Mn", "quadrupole_coupling_size_MHz": 31.0, "highest_NQR_line_MHz": 9.29}, "Fe": {"Vzz_1e21_V_per_m2": 1.03, "asymmetry": 0.0}, "Zn": {"Vzz_1e21_V_per_m2": -4.38, "asymmetry": 0.0, "isotope": "67Zn", "quadrupole_coupling_size_MHz": 12.9, "highest_NQR_line_MHz": 3.88}}}, "ground_state": {"method": "r²SCAN", "program": "dft", "energy_above_hull_meV_per_atom": 129, "magnetic_order": "ferromagnetic"}, "notes_on_the_results": {"notes": ["By Löwdin's projections, Mn's d orbitals hold 5.75 electrons, and dxy + dx²−y² − (dxz + dyz)/2 − dz² is −0.09, with z along the axis of Vzz. These counts move charge from anions to cations, so they compare only between sites with like neighbours, and to about 0.03 electron. A positive imbalance makes Vzz more positive, but uneven p orbitals, which aren't counted, often outweigh it.", "At Fe and Zn, a coarser mesh of k-points may change the gradient by up to a quarter, or by 0.04 × 10²¹ V/m² where it is small."]}, "run_times": {"this_property": ["r²SCAN single point with electric field gradients, 2 runs (4 atoms, spin-polarised): 27 s (7,168 k-points) and 76 s (19,220 k-points) on 16 vCPUs (AMD EPYC).", "r²SCAN single point (4 atoms, 3,888 k-points, spin-polarised): 92 s on 4 vCPUs (AMD EPYC).", "Together these used 34 vCPU-minutes."]}}